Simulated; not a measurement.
{"formula": "NiTa2O6", "space_group": "P4_2/mnm", "property": "relaxed structure and ground state", "method": {"name": "r²SCAN", "program": "VASP 6.6.1", "in_general": "The crystal is relaxed with density functional theory in VASP, a plane-wave PAW code, using r²SCAN, a meta-GGA functional, with spin. DFT starts from a learned potential's guess (PET-MAD or PET-OMat) where that lies near the starting structure, and from the starting structure too where the guess goes far. A few collinear magnetic orders are tried wherever a moment survives, and the relaxation keeps the starting symmetry unless such an order lowers it. All this is at 0 K, for perfectly ordered crystals, without zero-point energy, spin–orbit coupling, a Hubbard U or long-range dispersion forces. VASP gives the energies, forces and stresses, and our own optimiser moves the atoms and the cell, with the stress corrected for the finite cutoff."}, "values": {"volume_Å3_per_atom": 11.29, "density_g_per_cm3": 8.44, "formation_energy_eV_per_atom": -2.704, "cohesive_energy_eV_per_atom": 6.84, "band_gap_eV": 2.81, "least_direct_gap_eV": 2.81, "magnetic_order": "antiferromagnetic", "net_spin_moment_μB_per_formula_unit": 0.0, "largest_atomic_spin_moment_μB": 1.66}, "structure": {"cell": {"a": 4.729, "c": 9.089}, "sites": [["Ni", "2a", 0, 0, 0], ["Ta", "4e", 0, 0, 0.3312], ["O", "4f", 0.3092, 0.3092, 0], ["O", "8j", 0.2973, 0.2973, 0.3263]], "relaxed_in": "r²SCAN", "starting_structure": "a measured one from the Crystallography Open Database", "before_relaxation": {"space_group": "P4_2/mnm", "cell": {"a": 4.722, "c": 9.15}, "sites": [["Ni", "2a", 0, 0, 0], ["Ta", "4e", 0, 0, 0.3316], ["O", "4f", 0.307, 0.307, 0], ["O", "8j", 0.297, 0.297, 0.327]]}}, "measured": ["Measured at an unlisted temperature: a = 4.722 Å and c = 9.150 Å (Müller-Buschbaum and Wichmann, Zeitschrift für anorganische und allgemeine Chemie, 1986; COD 2002356). The relaxed volume is 0.4% smaller. In the measured cell, the relaxed fractional coordinates put every atom within 0.02 Å of its measured place."], "notes_on_the_results": {"notes": ["Relaxed NiTa₂O₆: space group P4_2/mnm, 18 atoms in the primitive cell, 11.29 Å³ per atom, 8.44 g/cm³", "Neighbours: Ni has 6 O (2 at 2.07 and 4 at 2.08 Å) [NiO₆ octahedron, angles 81 to 99°]. Ta has 6 O (2 at 1.97, 2 at 1.99 and 2 at 2.00 Å) [TaO₆ octahedron, angles 80 to 97°]. O1 has 2 Ta at 2.00 Å and 1 Ni at 2.07 Å. O2 has 2 Ta at 1.97 and 1.99 Å and 1 Ni at 2.08 Å. The shortest Ni–Ta distance is 3.01 Å and Ta–Ta 3.07 Å.", "Formation energy: −2.704 eV per atom, from ferromagnetic fcc Ni (space group Fm-3m), bcc Ta (space group Im-3m) and O₂ molecules.", "Magnetism: antiferromagnetic, with no net moment. Spins are opposed in half of the Ni–Ni pairs at 4.73 Å and in half at 5.64 Å. The spins form (100) layers 2.4 Å apart, two up and two down. The moments within atomic spheres, whose radii are about 0.4 of each atom's shortest bond and so grow with it, are Ni ±1.66, O2 ±0.04 μB.", "This is the lowest state found from six collinear starts. On the structure relaxed from parallel spins, rougher runs with fewer k-points give the states these energies in meV per Ni, by the share of Ni–Ni pairs that are opposed: this order (half at 4.73 Å and half at 5.64 Å), −9.7; none at 4.73 Å and half at 5.64 Å, −0.2; parallel, 0; none at 4.73 Å and all at 5.64 Å, +0.2; all at 4.73 Å and half at 5.64 Å, +1.5. With the full k-points, and relaxed only where that promised a gain, this state lies 6.5 meV per Ni below parallel spins. Relaxing this order promised next to no gain, so its structure is the one to which the parallel start relaxed. The list leaves out the state without moments, which lies at +1733.", "Band gap (r²SCAN): 2.81 eV, direct. That is in the zone of the magnetic cell, which is twice as large as the crystal's primitive cell and folds its bands."]}, "run_times": {"this_calculation": ["VASP, r²SCAN single point, 8 runs (light settings): from 2.3 min (18 atoms, 32 k-points) to 20 min (36 atoms, 16 k-points, spin-polarised) on 4 vCPUs (Intel Xeon), summing to 68 min.", "VASP, r²SCAN single point, 5 runs (spin-polarised): from 4.5 min (18 atoms, 100 k-points) to 92 min (36 atoms, 60 k-points) on 16 vCPUs, summing to 2.3 h.", "The learned potential PET-OMat, finite-difference Hessian to precondition DFT's relaxation (18 atoms): 9 s on 4 vCPUs (Intel Xeon).", "VASP, r²SCAN relaxation (18 atoms, 32 k-points, spin-polarised, 3 steps): 12 min on 16 vCPUs (Intel Xeon).", "VASP, r²SCAN single point with band energies (36 atoms, 64 k-points, bands at 87 k-points, spin-polarised): 90 min on 16 vCPUs (AMD EPYC).", "Together these used 68 vCPU-hours."]}}